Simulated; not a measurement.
{"formula": "Sr4Nb3MoO12", "space_group": "Im-3m", "property": "magnetic moments under pressure", "method": {"name": "r²SCAN+U (U = 2.7 eV on Mo), from cells of slightly less and more volume with the shape and atoms relaxed, at 0 K", "program": "dft", "known_error": "In our tests of r²SCAN on three strongly magnetic metals, the net moment's fall with pressure was within 12% of the measured one in two of them, but three times too small in YFe₂, and in 29 crystals whose d ln m/d ln V was 1 or more, another meta-GGA found no magnetic order in half, and typically differed by a factor of two in the rest."}, "notes": ["The remaining notes are on the crystal's structure and ground state.", "r²SCAN+U can choose the wrong magnetic order, or give one to a crystal that really has none."], "caution": "The crystal's structure or ground state is in some doubt; see the notes after the results.", "values": {"log_moment_slope_with_log_volume": 0.96, "hydrostatic_bulk_modulus_GPa": 178}, "structure": {"cell": {"a": 8.084}, "sites": [["Sr", "8c", 0.25, 0.25, 0.25], ["Nb", "6b", 0, 0.5, 0.5], ["Mo", "2a", 0, 0, 0], ["O", "12d", 0.25, 0, 0.5], ["O", "12e", 0.2557, 0, 0]], "relaxed_in": "r²SCAN+U (U = 2.7 eV on Mo)", "starting_structure": "a calculated one from the Alexandria database"}, "ground_state": {"method": "r²SCAN+U", "program": "dft", "energy_above_hull_meV_per_atom": 63, "magnetic_order": "ferromagnetic"}, "notes_on_the_results": {"notes": ["With 2% less and more volume (steps of 0.02 in ln V), and the shape and atoms relaxed, in the same magnetic order, the pressure changes by +3.73 and −3.41 GPa, which is a bulk modulus of 178 GPa.", "The integral of the spin density's size, which is 0.21 μB per atom, changes by −1.96% when squeezed and by +1.87% when stretched, so d ln m/d ln V is 0.96. The net moment doesn't change.", "The remaining notes are on the crystal's structure and ground state.", "The lowest calculated mixture of competing phases rests on the fitted energy of Mo, with which that metal's compounds are usually off by 0.1 eV for each of its atoms, and seldom by over 0.3. Alloys and other metal-rich compounds of Mo are left out in r²SCAN+U, and one of them might lower the mixture.", "The ground state's Fermi level lies about 1.0 eV above a gap of about 0.7 eV, with 2 electrons between them for every 20 atoms.", "The crystal comes out as a metal with its U, which suits insulators: a U favours moments, and an order of charges or orbitals that would open a gap can be missed."]}, "run_times": {"this_property": ["r²SCAN+U relaxation in a fixed cell, 3 runs (20 atoms, 7×7×7 k-mesh, spin-polarised): from 15 s to 32 s (both of those: 3 steps) on 16 vCPUs, summing to 65 s."]}}